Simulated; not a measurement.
{"formula": "LiGaS2", "space_group": "Pna2_1", "property": "electronic permittivity and Born charges", "method": {"name": "HSE06 perturbation theory, with the ions held, on the structure from r²SCAN", "program": "dft", "known_error": "In our tests of HSE06 on 19 crystals without moments, the electronic permittivity was typically 2% from the measured one, and at worst 35% too low."}, "notes": ["Those differ slightly, which adds to the error of any difference between the runs, and can by itself fail a check.", "The indices and the reflectance, at normal incidence, hold well below the gap and above the vibrations, and the polarisability is by Clausius and Mossotti's relation. A single permittivity is a mean over directions, and the single index and the reflectance follow from the mean electronic permittivity. The principal indices are listed lowest first, and the birefringence is their spread.", "Tensors have x along a and y in the plane of a and b, and a Born tensor is that of the atom at its site's listed position, with a row for each direction of the field. An element's sites are numbered in the structure's order.", "The structure's stability wasn't tested in HSE06.", "The remaining notes are on the crystal's structure and ground state.", "The gap in r²SCAN is typically 20 to 30% too narrow, by our tests."], "values": {"electronic_permittivity": 4.42, "refractive_index": 2.1, "principal_refractive_indices": [2.078, 2.114, 2.117], "birefringence": 0.039, "reflectance_below_the_gap": 0.126, "electronic_polarisability_Å3_per_formula_unit": 10.2, "electronic_permittivity_tensor": [[4.47, 0, 0], [0, 4.32, 0], [0, 0, 4.48]], "born_charges_e": [{"site": "Li", "mean": 1.04, "tensor": [[0.97, 0.14, 0.04], [-0.04, 1.1, 0.09], [-0.08, -0.1, 1.05]]}, {"site": "Ga", "mean": 2.63, "tensor": [[2.67, -0.45, -0.1], [0.26, 2.5, -0.43], [0.19, 0.39, 2.71]]}, {"site": "S1", "mean": -1.82, "tensor": [[-1.38, -0.08, 0.14], [-0.28, -1.83, 0.4], [0.13, 0.4, -2.24]]}, {"site": "S2", "mean": -1.85, "tensor": [[-2.26, 0.34, -0.09], [0.43, -1.77, -0.13], [-0.02, -0.12, -1.52]]}]}, "structure": {"cell": {"a": 6.532, "b": 7.87, "c": 6.244}, "sites": [["Li", "4a", 0.0854, 0.1224, 0], ["Ga", "4a", 0.0734, 0.626, 0.0037], ["S", "4a", 0.0663, 0.6163, 0.3699], ["S", "4a", 0.0944, 0.1363, 0.3892]], "relaxed_in": "r²SCAN", "starting_structure": "a measured one from the Crystallography Open Database"}, "ground_state": {"method": "r²SCAN", "program": "dft", "energy_above_hull_meV_per_atom": 0, "magnetic_order": "none"}, "notes_on_the_results": {"notes": ["The field's first k-mesh was too coarse, so HSE06's response is from a finer one."]}, "run_times": {"this_property": ["HSE06 single point (16 atoms, 8 k-points): 14 s on 16 vCPUs (AMD EPYC).", "HSE06 DFPT permittivity and Born charges with their ground state (16 atoms, 8 k-points): 6.5 min on 16 vCPUs (AMD EPYC).", "r²SCAN DFPT permittivity and Born charges with their ground state (16 atoms, 8 k-points): 79 s on 4 vCPUs (AMD EPYC).", "r²SCAN DFPT permittivity and Born charges with their ground state (16 atoms, 36 k-points, further k-points of its own for the field's response): 17 s on 16 vCPUs (AMD EPYC).", "HSE06 DFPT permittivity and Born charges with their ground state (16 atoms, 36 k-points, further k-points of its own for the field's response): 60 s on 32 vCPUs (AMD EPYC).", "Together these used 2.5 vCPU-hours."]}}